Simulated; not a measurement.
{"formula": "Fe2AuAl3", "space_group": "P4/mmm", "property": "surface energy and work function", "of": {"face": "(0 0 1)", "terminations": ["Al, with Fe at 1.28 Å beneath it as cut", "Au, with Al at 1.80 Å beneath it as cut"]}, "method": {"name": "r²SCAN on a slab", "program": "dft", "known_error": "In our r²SCAN tests on four faces of Fe and Ni, work functions were 0.25 to 1.0 eV too low, and Fe's mean surface energy matched measurement; other magnets' are untested."}, "notes": ["The slab was started in the crystal's magnetic order, and no other was tried at the face.", "The surface stress is rough: in our test on one face of a metal, it went from 0.8 to 1.9 N/m with the mesh and the thickness.", "The moments are sizes, for each element's outermost atoms, however deep those lie. Each is within a sphere whose radius is about 0.4 of its atom's shortest bond, so a change in that bond at the face changes the value by that alone.", "The cut breaks 45.3 Au–Al (2.76 Å) and 11.3 Fe–Au (3.08 Å) bonds per nm², for the two new faces together.", "The slab's two sides differ, so its energy and stress are their means, and any pair of numbers is in the order of the terminations.", "The slab is bare and stoichiometric. A learned potential (PET-OMat) chose its cut and starting positions, from which r²SCAN relaxed it, with its middle held. A reconstruction may have been missed, and no other thickness was tried.", "The values leave out spin–orbit coupling.", "The remaining notes are on the crystal's structure and ground state.", "r²SCAN puts the magnetic metals Cr, Fe and Co too low in energy beside many of their compounds, so one that has been made can seem unstable, most of all where that element is among its competing phases.", "r²SCAN can give a metal moments that are too large, or that the real one lacks, and can choose the wrong order."], "structure": {"cell": {"a": 2.972, "c": 9.06}, "sites": [["Fe", "2g", 0, 0, 0.34], ["Au", "1a", 0, 0, 0], ["Al", "1d", 0.5, 0.5, 0.5], ["Al", "2h", 0.5, 0.5, 0.1982]], "relaxed_in": "r²SCAN", "starting_structure": "a calculated one from the Alexandria database", "slab": {"atoms": 24, "thickness_A": 18.1, "surface_cell": {"a": 4.2, "b": 4.2, "gamma": 90.0}}}, "values": {"mean_surface_energy_J_per_m2": 1.17, "work_function_eV": [3.28, 4.98], "mean_tensile_surface_stress_averaged_over_directions_N_per_m": 2.4, "outer_atoms_move_out_from_slab_middle_A": [{"Al": -0.02}, {"Au": -0.08}], "moment_within_spheres_of_topmost_atoms_μB": [{"Fe": 1.86}, {"Fe": 1.85}], "their_moment_within_spheres_in_the_crystal_μB": [{"Fe": 1.65}, {"Fe": 1.65}]}, "ground_state": {"method": "r²SCAN", "program": "dft", "energy_above_hull_meV_per_atom": 119, "magnetic_order": "antiferromagnetic"}, "notes_on_the_results": {"notes": ["Another cut of this face gives 1.15 J/m²."]}, "run_times": {"this_property": ["The learned potential PET-OMat, first guess at the structure, which DFT may not use (12 atoms): 15 s on 4 vCPUs (Intel Xeon).", "The learned potential PET-OMat, screening and relaxations of candidate slabs, 4 runs: from 50 s (at most 96 atoms, 1 face) to 3.1 min (at most 96 atoms, 12 faces) on 16 vCPUs, summing to 6.2 min.", "r²SCAN relaxation in a fixed cell, 6 runs (spin-polarised, cell with vacuum): from 33 s (24 atoms, 81 k-points, 4 steps) to 15 min (96 atoms, 14 k-points, 9 steps) on 16 vCPUs (Intel Xeon), summing to 36 min.", "r²SCAN single point, 11 runs (spin-polarised): from 23 s (12 atoms, 1,352 k-points) to 8.7 min (96 atoms, 30 k-points, cell with vacuum) on 16 vCPUs (Intel Xeon), summing to 32 min.", "Together these used 20 vCPU-hours.", "These runs were for 6 cuts of its faces together."]}}